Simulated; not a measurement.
{"formula": "C", "space_group": "Fd-3m", "property": "point defect", "of": {"defect": "interstitial O"}, "method": {"name": "DD-RSH-CAM supercell at one k-point, with the atoms relaxed from where r²SCAN left them after a search in PBEsol, and corrected for its size, with r²SCAN's changes of energy in a larger supercell of 280 atoms", "program": "VASP 6.6.1, with our DFT code for the band gap and the permittivities, and pydefect 0.10.1 for the correction", "known_error": "This sort of defect wasn't checked systematically, but donors' levels deeper than 0.1 eV were 0.4 eV from measured ones on average, and anion vacancies' 0.2 eV; those tests had no larger supercell and no relaxation in the hybrid. This method failed a later check on impurities of many sorts, though it would have passed without the cases in Ge. It missed 6 of 24 measured levels, and we allowed at most a fifth. With each missed one put at a band edge, it was off by 19% of the gap on average, and a guess of mid-gap by 28%. That leaves out 82 more, which it hadn't settled or hadn't been run for. Of the 17 in hosts other than Ge it missed 3, and was off by 14%, against that guess's 25%."}, "notes": ["Charges from 0 to −2 were calculated, in a supercell of 128 atoms whose images lie 10.1 Å apart. There, at one mean-value k-point, away from Γ, VASP relaxed six defect structures with PBEsol, and then, with r²SCAN, the best at each charge that the defect held. A relaxation stops, often at its first step in the second functional, once it is predicted to gain under 4 meV more in the first or 8 meV in the second, and that gain is counted. One that runs out of steps may have up to 50 meV left. The size correction (after Kumagai and Oba) uses a static permittivity of 5.8.", "VASP then relaxed the perfect cell and one of the defect's structures in DD-RSH-CAM, on the same lattice. The perfect cell's atoms hardly moved. The valence-band top is the perfect cell's highest level, moved by r²SCAN's step from its k-point to the true top, and the gap of 5.6 eV is DD-RSH-CAM's by our DFT code. DD-RSH-CAM's share of exact exchange falls from 100% at short range to 17% at long range, which is the inverse of the crystal's electronic permittivity, and is half way between at 0.3 Å.", "Only its likeliest places were calculated, so a lower one may have been missed. Only the nearest neighbours are listed, so longer bonds may be left out.", "The remaining notes are on the crystal's structure and ground state.", "A real form can lie above another if it is made at high pressure or temperature. DFT can also misrank two forms, as r²SCAN puts rutile above anatase, and hcp Co above bcc.", "The gap in r²SCAN is typically 20 to 30% too narrow, by our tests."], "caution": "The crystal's structure or ground state is in some doubt; see the notes after the results.", "structure": {"origin_choice": 2, "cell": {"a": 3.56}, "sites": [["C", "8a", 0.125, 0.125, 0.125]], "relaxed_in": "r²SCAN", "starting_structure": "a measured one from the Crystallography Open Database"}, "values": {"host_band_gap_eV": 5.57, "stable_charges": [0], "further_charges_may_be_stable": true, "transition_levels": []}, "ground_state": {"method": "r²SCAN", "program": "our DFT code", "energy_above_hull_meV_per_atom": 113, "magnetic_order": "none"}, "notes_on_the_results": {"notes": ["With r²SCAN, VASP also relaxed the states that are stable or nearly so in a larger supercell, of 280 atoms whose images lie 12.8 Å apart, and corrected them likewise. That changed their energies by −0.13 eV at 0. DD-RSH-CAM wasn't run in that cell, and its energies at those charges are given the same changes.", "The defect is neutral at every Fermi level, with no level found in the gap. No positive state was found to be stable in the gap. No negative state was found to be stable in the gap.", "Counting from the valence-band top, the study from r²SCAN's energies, in HSE06's gap of 5.3 eV, has no level in the gap.", "At a charge of 0, it has 2 C at 1.26 Å.", "The defect's own relaxation in DD-RSH-CAM gained 0.01 eV at 0.", "No run was made at a positive charge, since the search stops where PBEsol shows no level of the defect's own for more holes, so such a state isn't ruled out.", "The functionals r²SCAN, HSE06 and DD-RSH-CAM agree that this defect stays neutral, with no donor or acceptor level. Further charges may be stable in each. These results aren't independent: each hybrid starts from r²SCAN's structures and spins and tries no other charge, and r²SCAN takes HSE06's band edges.", "Across a series of dopants between the atoms in this crystal, r²SCAN, HSE06 and DD-RSH-CAM mostly agree on the trend of the levels that all three give as values. Among 16 dopants, 144 pairs of those levels have the same charges and lie at least 5% of the gap apart in some functional, and all three put 138 of these pairs in the same order. That leaves out any level that one of them doesn't settle, on which they may agree less. On whether a dopant can turn positive, negative, both or neither anywhere in the gap, they agree for 16 of the 16 whose stable charges all three give.", "The remaining notes are on the crystal's structure and ground state.", "Another structure of this formula, a measured one (COD 1200018) in space group R-3m, whose strongest bonds, judged by their lengths, form layers, lies 113 meV per atom below the crystal."]}, "run_times": {"this_property": ["Our DFT code, r²SCAN DFPT permittivity and Born charges with their ground state (2 atoms, 9×9×9 k-mesh, further k-points of its own for the field's response): 3 s on 4 vCPUs (Intel Xeon 6975P-C).", "Our DFT code, RPA@r²SCAN dielectric matrix at one q-point with its ground state (2 atoms, 3×3×3 k-mesh, 101 empty bands, 150 eV screening cutoff): 1 s on 4 vCPUs (AMD EPYC).", "Our DFT code, DD-RSH-CAM single point (2 atoms, 432 k-points): 1 s on 16 vCPUs (AMD EPYC).", "Our DFT code, DD-RSH-CAM's screened stand-in single point with band energies (2 atoms, 432 k-points, bands at 2 k-points): 2 s on 16 vCPUs (AMD EPYC).", "Our DFT code, r²SCAN single point (2 atoms, 9×9×9 k-mesh): 3 s on 4 vCPUs (AMD EPYC).", "Our DFT code, HSE06 single point with band energies (2 atoms, 432 k-points, bands at 2 k-points): 3 s on 16 vCPUs (Intel Xeon).", "Our DFT code, r²SCAN single point with band energies (2 atoms, 12×12×12 k-mesh, bands at 4 k-points): 2 s on 4 vCPUs (AMD EPYC).", "Our DFT code, r²SCAN DFPT Γ-point phonons, permittivity and Born charges with their ground state (2 atoms, 9×9×9 k-mesh, further k-points of its own for the field's response): 4 s on 4 vCPUs (AMD EPYC).", "pydefect, finite-size charge corrections, 2 runs: 2 s each on 4 vCPUs.", "Its runs, timed or not, include those on the perfect crystal, and the semilocal search for the defect's structures."]}}